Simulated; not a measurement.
{"formula": "Sr2MgSnS5", "space_group": "Cmc2_1", "property": "elastic stiffness", "method": {"name": "r²SCAN, from the stresses under strains of about 1% with the atoms relaxed, at 0 K", "program": "dft", "known_error": "In our tests of r²SCAN on semiconductors and insulators without moments, the bulk modulus was typically 6% from the measured one (167 crystals), and the shear modulus 4%, mostly too high (57)."}, "notes": ["The constants are the independent ones, in Voigt's notation, with x along a and y in the plane of a and b.", "The first three moduli are a polycrystal's, as Hill's means of Reuss's and Voigt's bounds, and they give the sound speeds and the Debye temperature. The hydrostatic bulk modulus is a single crystal's, in the limit of zero pressure. The minimum conductivity is Cahill's estimate of what vibrations alone would carry in the same solid fully disordered, at high temperature, and isn't the crystal's.", "An elastically stable crystal can still have unstable vibrations.", "The values leave out spin–orbit coupling."], "values": {"bulk_modulus_GPa": 43.5, "shear_modulus_GPa": 23.4, "young_modulus_GPa": 59.6, "poisson_ratio": 0.27, "elastically_stable": true, "elastic_constants_GPa": {"C11": 108, "C12": 26.8, "C13": 26.9, "C22": 49.0, "C23": 34.5, "C33": 73.3, "C44": 22.1, "C55": 30.0, "C66": 25.6}, "density_g_per_cm3": 3.67, "hydrostatic_bulk_modulus_GPa": 41.7, "bulk_modulus_bounds_GPa": [41.7, 45.2], "shear_modulus_bounds_GPa": [21.8, 25.0], "universal_anisotropy_index": 0.82, "bulk_over_shear_modulus": 1.86, "young_moduli_along_x_y_z_GPa": [92.4, 30.7, 48.3], "linear_compressibilities_along_x_y_z_per_TPa": [4.38, 14.3, 5.32], "longitudinal_sound_speed_km_per_s": 4.51, "transverse_sound_speed_km_per_s": 2.53, "mean_sound_speed_km_per_s": 2.81, "debye_temperature_K": 290, "minimum_lattice_thermal_conductivity_W_per_m_K": 0.64}, "structure": {"cell": {"a": 3.914, "b": 18.247, "c": 12.132}, "sites": [["Sr", "4a", 0, 0.1267, 0], ["Sr", "4a", 0, 0.133, 0.3655], ["Mg", "4a", 0, 0.2244, 0.6457], ["Sn", "4a", 0, 0.4398, 0.2332], ["S", "4a", 0, 0.0389, 0.6158], ["S", "4a", 0, 0.2922, 0.0144], ["S", "4a", 0, 0.3167, 0.3003], ["S", "4a", 0, 0.3561, 0.6786], ["S", "4a", 0, 0.4993, 0.9044]], "relaxed_in": "r²SCAN", "starting_structure": "a calculated one from the Alexandria database"}, "ground_state": {"method": "r²SCAN", "program": "dft", "energy_above_hull_meV_per_atom": 67, "magnetic_order": "none"}, "notes_on_the_results": {"notes": ["The remaining notes are on the crystal's structure and ground state.", "At its size, the gap in r²SCAN is typically 20 to 40% too narrow, by our tests, and can be under half the real one."]}, "run_times": {"this_property": ["r²SCAN relaxation in a fixed cell for the elastic constants, 7 runs (18 atoms, 144 k-points): from 22 s (4 steps) to 88 s (7 steps) on 16 vCPUs (AMD EPYC), summing to 7.5 min.", "r²SCAN single point for the elastic constants (18 atoms, 144 k-points): 15 s on 16 vCPUs (AMD EPYC).", "Together these used 2.1 vCPU-hours."]}}